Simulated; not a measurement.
{"formula": "Sc2TaC2", "space_group": "C2/c", "property": "relaxed structure and formation energy", "method": {"name": "r²SCAN", "program": "dft", "known_error": "On alloys and other crystals with few anions or none in our tests, it missed measured formation enthalpies by 0.05 eV per atom and volumes by 1.5% on average. Its competing phases and elements may have used any of our builds. Put on one zero, their energies agreed within 0.13 meV per atom in nine of ten, but about one magnetic run in fifty ended in another state."}, "notes": ["A learned potential took the relaxation's first steps, and DFT finished it. No distortion of lower symmetry was looked for, except any that an order of spins or orbitals brings, so the crystal may be unstable against one.", "The values with spin–orbit coupling rest on a further run, with no atom moved. All the others leave it out.", "The hull is built from a list of measured and predicted phases of these elements, in the same method. Most of those were relaxed by a learned potential and then loosely by DFT, which in a few left the potential's cell as it was.", "In our tests the cohesive energies of 22 transition metals missed by 0.4 eV per atom on average, and a compound carries its elements' errors in proportion.", "The states at the Fermi level are averaged over about 0.1 eV.", "A label such as Sc1 counts that element's sites, in the structure's order.", "The formation energy is relative to hcp Sc (ferromagnetic in r²SCAN, unlike the real metal; the moments lower that metal by about 40 meV per Sc atom), bcc Ta and graphite.", "Our list of phases has no other structure of this formula, so none was compared."], "structure": {"cell": {"a": 5.586, "b": 9.772, "c": 5.602, "beta": 107.76}, "sites": [["Sc", "4e", 0, 0.0806, 0.25], ["Sc", "4e", 0, 0.7582, 0.25], ["Ta", "4e", 0, 0.4415, 0.25], ["C", "8f", 0.233, 0.4208, 0.9979]], "relaxed_in": "r²SCAN", "before_relaxation": {"source": "a calculated one from the Alexandria database", "space_group": "C2/c", "cell": {"a": 5.601, "b": 9.789, "c": 5.618, "beta": 107.8}, "sites": [["Sc", "4e", 0, 0.0806, 0.25], ["Sc", "4e", 0, 0.758, 0.25], ["Ta", "4e", 0, 0.441, 0.25], ["C", "8f", 0.2337, 0.4203, 0.9981]]}}, "values": {"formation_energy_eV_per_atom": -0.724, "energy_above_hull_meV_per_atom": 0, "cohesive_energy_eV_per_atom": 6.97, "band_gap_eV": 0.0, "states_at_fermi_level_per_eV_per_atom": 0.32, "unenhanced_sommerfeld_coefficient_mJ_per_K2_per_mol_of_atoms": 0.76, "density_g_per_cm3": 6.73, "volume_Å3_per_atom": 14.56, "magnetic_order": "none", "formation_energy_with_spin_orbit_eV_per_atom": -0.723, "band_gap_with_spin_orbit_eV": 0.0, "states_at_fermi_level_with_spin_orbit_per_eV_per_atom": 0.32, "dimensions_of_bonding": 3, "is_polar": false, "nearest_neighbours_Å": {"Ta–C": 2.08, "Sc–C": 2.32}, "neighbours": {"Sc1": "4 C (2 at 2.32 and 2 at 2.33 Å), 5 Ta (2 at 3.11, 2 at 3.30 and 1 at 3.53 Å) and 7 Sc (1 at 3.15, 4 at 3.21 and 2 at 3.29 Å)", "Sc2": "4 C (2 at 2.34 and 2 at 2.36 Å), 5 Ta (1 at 3.09, 2 at 3.32 and 2 at 3.41 Å) and 7 Sc at 3.15 to 3.30 Å", "Ta": "4 C (2 at 2.08 and 2 at 2.20 Å), 2 Ta at 3.02 Å and 10 Sc at 3.09 to 3.53 Å", "C": "2 Ta at 2.08 and 2.20 Å and 4 Sc at 2.32 to 2.36 Å"}, "lowest_mixture_of_other_formulas": [{"formula": "Sc2Ta3C4", "space_group": "C2/m", "share_of_atoms": 0.6, "formation_energy_eV_per_atom": -0.798, "structure_is_by_analogy": true}, {"formula": "Sc2C", "space_group": "R-3m", "share_of_atoms": 0.4, "formation_energy_eV_per_atom": -0.579, "structure_is_by_analogy": true}], "energy_above_that_mixture_meV_per_atom": -14}, "notes_on_the_results": {"notes": ["Through its 4 C, Sc1 shares edges with 3 Sc and 2 Ta, and corners with 6 Sc (Sc–C–Sc 87 to 174°) and 4 Ta. Through its 4 C, Sc2 shares edges with 3 Sc and 1 Ta, and corners with 6 Sc (Sc–C–Sc 87 to 174°) and 6 Ta. Through its 4 C, Ta shares edges with 3 Sc and 2 Ta, and corners with 10 Sc.", "The relaxed crystal is itself among the listed phases, one from Alexandria.", "No lower state came from starting with parallel spins."]}, "run_times": {"relaxation_and_ground_state": ["The learned potential PET-MAD, first guess at the structure, which DFT may not use (10 atoms): 11 s on 4 vCPUs (Intel Xeon).", "r²SCAN single point, 5 runs (10 atoms): from 7 s (240 k-points, light settings) to 51 s (600 k-points) on 4 vCPUs, summing to 97 s.", "r²SCAN relaxation (10 atoms, 288 k-points, 6 steps): 9 s on 16 vCPUs (AMD EPYC).", "r²SCAN single point with band energies (10 atoms, 288 k-points, bands at 452 k-points): 60 s on 4 vCPUs (Intel Xeon 6975P-C).", "r²SCAN single point with density of states (10 atoms, 135 k-points, 1,080-point k-mesh for the density of states): 13 s on 4 vCPUs (AMD EPYC 9R45).", "r²SCAN+SOC single point with density of states (10 atoms, 135 k-points, 1,080-point k-mesh for the density of states): 31 s on 16 vCPUs (Intel Xeon).", "Together these used 23 vCPU-minutes."]}}